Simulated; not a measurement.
{"title": "First ligand exchange, on hydroxylated bixbyite In₂O₃(111), with 3.4 bridging OH per nm²: Ti(OiPr)₄ binds at O–H and loses OiPr as iPrOH", "sort": "first ligand exchange", "process": "Steps of this sort occur in a precursor's half-cycle of atomic layer deposition. These molecules and this surface are one of many combinations that were calculated for comparison, and need not be a working process.", "equation": "O–H* + Ti(OiPr)₄ → O–Ti(OiPr)₃* + iPrOH", "notation": "A star marks what is bound to the surface. OiPr is isopropoxo.", "surface": "hydroxylated bixbyite In₂O₃(111), with 3.4 bridging OH per nm²", "molecules": ["Ti(OiPr)₄, tetraisopropoxotitanium (TTIP)", "iPrOH, isopropanol"], "series": [{"series": "on several surfaces: Ti(OiPr)₄ binds at X–H and loses OiPr as iPrOH", "what_changes": "the surface", "here": "hydroxylated bixbyite In₂O₃(111), with 3.4 bridging OH per nm²"}, {"series": "on hydroxylated bixbyite In₂O₃(111), with 3.4 bridging OH per nm²: TiL₄ binds at O–H and loses L as HL", "what_changes": "the ligand L", "here": "OiPr"}], "method": {"slab": "The slab was cut from the bulk crystal, with 3 trilayers, of which the lowest is held. Water was split on it, at places that were sought with the learned potential PET-MAD and ranked in r²SCAN+rVV10. Its back has the same ending, which is held too. The cell has r²SCAN+rVV10's own lattice constants. For this record DFT relaxed all but the 49 held atoms of the slab's 138 (In₄₈H₁₂O₇₈), in a periodic cell of 14.32 by 14.32 Å at 120° (1.78 nm²) that is 30 Å high.", "dft": "Plane-wave PAW DFT in our DFT code, with a cutoff of 540 eV (around which the plane waves fade out), the Γ point alone, Gaussian smearing of 0.01 eV and a dipole correction. Each gas is one molecule in a box, at the same cutoff. Structures were converged on r²SCAN+rVV10's own forces, to 0.03 eV/Å unless a doubt says otherwise, by our optimiser, in which a learned potential only chooses the next point. Each energy is then a single point with a search for lower electronic states, magnetic ones included. The values in HSE06-D3(BJ), rev-vdW-DF2, RPBE and ωB97M-V are such single points on r²SCAN+rVV10's structures, and not those methods' own minima or saddles. RPBE has no dispersion term, so can put a state that dispersion binds, as it does a large adsorbed molecule, far too high.", "search": "Paths were searched with the potential PET-MAD (PET-MAD-S 1.6, learned from r²SCAN without spin), with D3(BJ) added. From 28 choices of reacting atoms it relaxed 269 poses with the bonds half made, tried to climb from 34 of them to saddles, and drove the bonds from 20 other starts, and found 28 paths, repeats included. The choices were of these sorts: at an OH bonded to two In, with that group's own hydrogen; at an OH bonded to three In, with that group's own hydrogen; at an OH bonded to three In, with the proton of a neighbour, an OH bonded to three In; at an OH bonded to three In, with the proton of a neighbour, an OH bonded to two In; at an OH bonded to two In, with the proton of a neighbour, an OH bonded to three In; at an O atom bonded to three In, with the proton of a neighbour, an OH bonded to two In; at an OH bonded to two In, with that group's own hydrogen, from a start that also touches an O atom bonded to four In; at an OH bonded to three In, with that group's own hydrogen, from a start that also touches an OH bonded to three In; and 2 more. A second learned potential made 192 further searches for saddles and relaxed 200 poses of the adsorbed gas. 4 of the lowest paths were then tried in DFT. The record gives one that runs downhill from the gas if there is one, and otherwise the lowest, preferring those without side reactions. Each saddle has a negative curvature in DFT, and was followed down on both sides. A lower path, or another reaction altogether, may exist. Any barrier between the gas and the path's start wasn't searched for in DFT.", "zero_point_terms": "They are harmonic, from the vibrations of 14 atoms at and around the reacting bonds, with all the others held. Each is for r²SCAN+rVV10's own states, and needn't suit a method whose value is between others. None is given for a value whose free molecule isn't wholly among those atoms.", "warnings": "The optimiser's points go through the program's interface for dynamics, which can warn of a trajectory's energy whenever the search jumps to an unrelated structure. A real change of electronic state at a given structure shows against its single point, and is then listed as a doubt."}, "known_errors": ["This sort of step missed our check against measurements. Against 4 measured apparent activation energies, of silanes with silica's OH and of water with Al–CH₃, with zero-point terms added, r²SCAN+rVV10 was off by 0.27 eV on average (31% of their mean size), and too low in 2. On the same structures the error was 0.26 eV (30%) in HSE06-D3(BJ), 0.28 eV (33%) in rev-vdW-DF2, 0.48 eV (56%) in RPBE. Of 5 differences over 0.3 eV between those cases, r²SCAN+rVV10 had the right sign in 3, and was off by 0.45 eV (55%) on average. One reference was measured in supercritical CO₂, and one is our slope through two measured rates. No barrier of a metal precursor, or on a nitride, was checked. As a rough test of energies, one molecule's ligand exchanges in r²SCAN+rVV10 released this share of a whole cycle's measured heat, which includes the film's condensation: 72% for Al₂O₃.", "In 97 random steps of this kind, searched with one potential, a second search with twice the tries found a path more than 0.1 eV lower, or one with no barrier, in 16, where barriers averaged 0.9 eV. Three slower ones hadn't ended, and neither search can find a mechanism that wasn't among its routes.", "On our structures, mostly of non-metals, VASP's single points repeated 133 of r²SCAN+rVV10's barriers to 0.008 eV on average (1% of their mean size), and 159 reaction energies to 0.012 eV (1%). A finer k-mesh moved such values by under 0.01 eV on average (under 1%), and by 0.17 eV at most.", "Energies are electronic ones, extrapolated to no smearing, with no zero-point, thermal or entropy terms and no spin–orbit coupling. They hold for this slab and coverage, and the slab's size wasn't varied for this case."], "doubts": ["Some of these results are doubtful; see the notes after them."], "reacting_bonds": {"site_and_mechanism": "at an OH bonded to two In, with that group's own hydrogen, from a start that also touches an O atom bonded to three In (as the search began, since a pair that it drew together doesn't meet on the path)", "bonds_to_form": ["H137–O154", "Ti139–O132"], "bonds_to_break": ["O132–H137"], "pairs_that_the_search_drew_together": ["Ti139–O121"], "bonds_free_to_break_or_stay": ["Ti139–O154"]}, "outcome": "One saddle was found on the path. The path's largest rise is from the path's end to the products apart.", "values": [{"quantity": "barrier", "definition": "The energy of the saddle less that of the adsorbed complex. The path itself starts 0.50 eV above the latter, and no barrier between those two was calculated.", "eV": {"r²SCAN+rVV10": 0.6, "HSE06-D3(BJ)": 0.48, "rev-vdW-DF2": 0.46, "RPBE": 0.14, "ωB97M-V": 0.64}, "agreement": "The slab's 4 methods with dispersion span 0.18 eV, or 30% of r²SCAN+rVV10's value.", "zero_point_term_to_add_eV": {"r²SCAN+rVV10": 0.01}}, {"quantity": "saddle's energy from the gas", "definition": "The energy of the saddle less that of the reactants apart. It's negative where the saddle lies below the gas's level.", "eV": {"r²SCAN+rVV10": -1.95, "HSE06-D3(BJ)": -2.0, "rev-vdW-DF2": -1.35, "RPBE": 1.11, "ωB97M-V": -1.99}, "agreement": "The slab's 4 methods with dispersion agree on the sign, and span 0.65 eV, or 33% of r²SCAN+rVV10's value. RPBE, without dispersion, has the opposite sign to r²SCAN+rVV10."}, {"quantity": "reverse barrier", "definition": "The energy of the saddle less that of the path's end.", "eV": {"r²SCAN+rVV10": 0.98, "HSE06-D3(BJ)": 1.05, "rev-vdW-DF2": 0.92, "RPBE": 0.82, "ωB97M-V": 1.0}, "agreement": "The slab's 4 methods with dispersion span 0.13 eV, or 13% of r²SCAN+rVV10's value.", "zero_point_term_to_add_eV": {"r²SCAN+rVV10": -0.02}}, {"quantity": "largest rise", "definition": "Each method's own largest rise from one state to a later one, between the reactants and the products, among the states that it calculated. In r²SCAN+rVV10 it's from the path's end to the products apart.", "eV": {"r²SCAN+rVV10": 1.5, "HSE06-D3(BJ)": 1.44, "rev-vdW-DF2": 1.28, "RPBE": 1.16, "ωB97M-V": 1.49}, "agreement": "The slab's 4 methods with dispersion span 0.22 eV, or 15% of r²SCAN+rVV10's value."}, {"quantity": "adsorption energy", "definition": "The energy of the adsorbed complex less that of the reactants apart. It's negative where the gas binds, before it reacts. Places near the reacting sites were searched, and DFT also began from the lowest pose of a separate search over the whole face.", "eV": {"r²SCAN+rVV10": -2.56, "HSE06-D3(BJ)": -2.49, "rev-vdW-DF2": -1.81, "RPBE": 0.97, "ωB97M-V": -2.62}, "agreement": "The slab's 4 methods with dispersion agree on the sign, and span 0.81 eV, or 32% of r²SCAN+rVV10's value. RPBE, without dispersion, has the opposite sign to r²SCAN+rVV10."}, {"quantity": "reaction energy", "definition": "The energy of the products apart less that of the reactants apart. It's negative where the step releases energy. The surface after was relaxed from this path's end, and may not be in its lowest form.", "eV": {"r²SCAN+rVV10": -1.43, "HSE06-D3(BJ)": -1.61, "rev-vdW-DF2": -0.99, "RPBE": 0.5, "ωB97M-V": -1.49}, "agreement": "The slab's 4 methods with dispersion agree on the sign, and span 0.62 eV, or 43% of r²SCAN+rVV10's value. RPBE, without dispersion, has the opposite sign to r²SCAN+rVV10."}, {"quantity": "reaction energy to the lowest product found", "definition": "The same equation's energy, to the lowest product of a separate search over sites and conformers, which a learned potential proposed and DFT relaxed. No path to that product was calculated. This case's series take this value. Its route or site, before it relaxed: at an OH bonded to two In, with that group's own hydrogen, from a start that also touches an O atom bonded to four In. In it O99 is bonded to In104, In102, In109 and In76; O130 is bonded to Ti139 and In115; Ti139 is bonded to O130, O165, O154 and O176.", "eV": {"r²SCAN+rVV10": -1.78, "HSE06-D3(BJ)": -1.97, "rev-vdW-DF2": -1.32, "RPBE": 0.15, "ωB97M-V": -1.9}, "agreement": "The slab's 4 methods with dispersion agree on the sign, and span 0.65 eV, or 37% of r²SCAN+rVV10's value. RPBE, without dispersion, has the opposite sign to r²SCAN+rVV10."}, {"quantity": "reaction energy before anything leaves", "definition": "The energy of the path's end less that of the reactants apart.", "eV": {"r²SCAN+rVV10": -2.93, "HSE06-D3(BJ)": -3.05, "rev-vdW-DF2": -2.27, "RPBE": 0.3, "ωB97M-V": -2.98}, "agreement": "The slab's 4 methods with dispersion agree on the sign, and span 0.78 eV, or 27% of r²SCAN+rVV10's value. RPBE, without dispersion, has the opposite sign to r²SCAN+rVV10."}, {"quantity": "desorption energy of what leaves", "definition": "The energy of the products apart less that of the path's end. It includes the surface's relaxation afterwards, and no barrier to it was searched for.", "eV": {"r²SCAN+rVV10": 1.5, "HSE06-D3(BJ)": 1.44, "rev-vdW-DF2": 1.28, "RPBE": 0.2, "ωB97M-V": 1.49}, "agreement": "The slab's 4 methods with dispersion agree on the sign, and span 0.22 eV, or 15% of r²SCAN+rVV10's value. RPBE, without dispersion, has the same sign as r²SCAN+rVV10."}], "notes": ["No rate is given, since the barrier or the vibrations that were calculated don't support one."], "states": {"about": "All of these are r²SCAN+rVV10's, unless a key names another method. An atom's number is its place in the cell, and a bonded neighbour is any atom within about 1.3 times the sum of the covalent radii, which at a saddle can be a mere contact. Energies count from the surface before the step, with any arriving gas far away. An imaginary wavenumber is from DFT's curvature along a direction that the optimiser's model gave, so its size is a lower limit. Stiff vibrations are the harmonic ones above 1300 cm⁻¹, of the atoms around the reacting bonds alone. A slab's gap and edges are those of the whole thin slab at its k-points, surface states and underside included, so they aren't the material's own. Where a molecule has no bound empty level, its LUMO is a state of its box. The dipole is the whole cell's, and is positive where its positive end is on top.", "in_order": [{"state": "the surface before the step", "is": "a minimum", "lengths_Å": {"O132–H137": 0.96}, "stiff_vibrations_per_cm": [3834], "bonded_neighbours_Å": {"O121": "In113 2.13, In112 2.14, In110 2.21", "O132": "H137 0.96, In117 2.24, In110 2.29", "H137": "O132 0.96"}, "bader_charges_e": {"O121": -1.27, "O132": -1.25, "H137": 0.55}, "gap_eV": {"r²SCAN+rVV10": 1.77, "HSE06-D3(BJ)": 2.74}, "band_edges_from_the_vacuum_eV": {"r²SCAN+rVV10": {"highest_filled": -5.77, "lowest_empty": -4.0}, "HSE06-D3(BJ)": {"highest_filled": -6.43, "lowest_empty": -3.69}}, "dipole_e_Å": 0.02}, {"state": "the arriving gas", "is": "a molecule of TiC₁₂H₂₈O₄", "lengths_Å": {"Ti139–O154": 1.8}, "stiff_vibrations_per_cm": [1306, 1348, 2973], "bonded_neighbours_Å": {"Ti139": "O143 1.80, O154 1.80, O165 1.81, O176 1.81", "O154": "C152 1.41, Ti139 1.80"}, "bader_charges_e": {"Ti139": 2.26, "O154": -1.17}, "homo_lumo_gap_eV": {"r²SCAN+rVV10": 4.69, "HSE06-D3(BJ)": 5.96}}, {"state": "the adsorbed complex", "is": "a minimum off the path, the lowest that was found with the gas whole, which may lie at another site", "energy_eV": -2.56, "lengths_Å": {"Ti139–O154": 1.9, "Ti139–O123": 2.0, "O176–In114": 2.35}, "stiff_vibrations_per_cm": [1303, 1341, 2982, 3832], "bonded_neighbours_Å": {"In114": "O89 2.13, O124 2.14, O122 2.14, O123 2.25, O95 2.29, O176 2.35", "O123": "Ti139 2.00, In112 2.24, In114 2.25, In111 2.31", "Ti139": "O143 1.82, O165 1.88, O176 1.90, O154 1.90, O123 2.00", "O154": "C152 1.43, Ti139 1.90, In111 2.43", "O176": "C174 1.43, Ti139 1.90, In114 2.35"}, "bader_charges_e": {"In114": 1.95, "O123": -1.28, "Ti139": 2.31, "O154": -1.18, "O176": -1.18, "sum over the atoms from the gas": -0.07}, "gap_eV": {"r²SCAN+rVV10": 1.83, "HSE06-D3(BJ)": 2.8}, "dipole_e_Å": 0.53, "other_bonds_since_the_reactants": "In111–O154, In112–O165, In114–O176 and O123–Ti139 formed"}, {"state": "the path's start", "is": "a minimum", "energy_eV": -2.05, "lengths_Å": {"H137–O154": 2.1, "Ti139–O132": 2.0, "O132–H137": 0.97, "Ti139–O121": 3.9, "Ti139–O154": 2.09}, "stiff_vibrations_per_cm": [1370, 3004, 3743], "bonded_neighbours_Å": {"O121": "In112 2.08, In110 2.15, In113 2.15", "O132": "H137 0.97, Ti139 2.00, In117 2.21", "H137": "O132 0.97", "Ti139": "O165 1.80, O176 1.82, O143 1.86, O132 2.00, O154 2.09", "O154": "C152 1.44, Ti139 2.09, In110 2.27"}, "bader_charges_e": {"O121": -1.27, "O132": -1.23, "H137": 0.57, "Ti139": 2.29, "O154": -1.21, "sum over the atoms from the gas": -0.04}, "gap_eV": {"r²SCAN+rVV10": 1.65, "HSE06-D3(BJ)": 2.69}, "dipole_e_Å": 0.11, "other_bonds_since_the_reactants": "In110–O154 and In113–O143 formed, and In110–O132 parted"}, {"state": "the saddle", "is": "a saddle", "energy_eV": -1.95, "lengths_Å": {"H137–O154": 1.6, "Ti139–O132": 1.94, "O132–H137": 1.01, "Ti139–O121": 4.01, "Ti139–O154": 2.46}, "angles_deg": {"O132–H137–O154": 141, "Ti139–O154–H137": 61, "H137–O132–Ti139": 90, "O154–Ti139–O132": 67}, "imaginary_wavenumber_per_cm": 64, "stiff_vibrations_per_cm": [1358, 2956, 2978], "bonded_neighbours_Å": {"O121": "In112 2.08, In113 2.15, In110 2.16", "O132": "H137 1.01, Ti139 1.94, In117 2.19", "H137": "O132 1.01", "Ti139": "O176 1.79, O165 1.80, O143 1.85, O132 1.94, O154 2.46", "O154": "C152 1.43, In110 2.21, Ti139 2.46"}, "bader_charges_e": {"O121": -1.27, "O132": -1.26, "H137": 0.61, "Ti139": 2.28, "O154": -1.22}, "gap_eV": {"r²SCAN+rVV10": 1.71, "HSE06-D3(BJ)": 2.74}, "dipole_e_Å": 0.19, "other_bonds_since_the_reactants": "In110–O154 and In113–O143 formed, and In110–O132 parted"}, {"state": "the path's end", "is": "a minimum", "energy_eV": -2.93, "lengths_Å": {"H137–O154": 1.01, "Ti139–O132": 1.8, "O132–H137": 1.58, "Ti139–O121": 4.45, "Ti139–O154": 3.72}, "stiff_vibrations_per_cm": [1305, 1343, 1477, 2784, 2971], "bonded_neighbours_Å": {"O121": "In112 2.10, In113 2.15, In110 2.16", "O132": "Ti139 1.80, In117 2.14", "H137": "O154 1.01", "Ti139": "O132 1.80, O165 1.82, O143 1.91, O176 1.91, O126 2.14", "O154": "H137 1.01, C152 1.44, In110 2.25"}, "bader_charges_e": {"O121": -1.27, "O132": -1.19, "H137": 0.65, "Ti139": 2.29, "O154": -1.22}, "gap_eV": {"r²SCAN+rVV10": 1.8, "HSE06-D3(BJ)": 2.79}, "dipole_e_Å": -0.04, "other_bonds_since_the_reactants": "In110–O154, In113–O143 and O126–Ti139 formed, and In110–O132 parted"}, {"state": "the surface after the step", "is": "a minimum", "lengths_Å": {"Ti139–O132": 1.76, "Ti139–O121": 4.52}, "bonded_neighbours_Å": {"O121": "In112 2.11, In110 2.13, In113 2.16", "O132": "Ti139 1.76, In117 2.11", "Ti139": "O132 1.76, O165 1.82, O176 1.92, O143 1.93, O126 2.20"}, "bader_charges_e": {"O121": -1.26, "O132": -1.15, "Ti139": 2.28}, "gap_eV": {"r²SCAN+rVV10": 1.65, "HSE06-D3(BJ)": 2.65}, "band_edges_from_the_vacuum_eV": {"r²SCAN+rVV10": {"highest_filled": -5.88, "lowest_empty": -4.23}, "HSE06-D3(BJ)": {"highest_filled": -6.63, "lowest_empty": -3.98}}, "dipole_e_Å": -0.27, "other_bonds_since_the_reactants": "In113–O143 and O126–Ti139 formed, and In110–O132 parted"}, {"state": "the leaving gas", "is": "a molecule of C₃H₈O", "lengths_Å": {"H137–O154": 0.96}, "stiff_vibrations_per_cm": [1340, 1390, 2949, 3809], "bonded_neighbours_Å": {"H137": "O154 0.96", "O154": "H137 0.96, C152 1.43"}, "bader_charges_e": {"H137": 0.55, "O154": -1.11}, "homo_lumo_gap_eV": {"r²SCAN+rVV10": 6.3, "HSE06-D3(BJ)": 6.89}}]}, "structures": {"about": "Positions in Å of the reacting groups and the atoms that hold them, with the vacuum along +z. The slab is periodic in its plane, so two bonded atoms may be printed a cell apart. The minima and saddles are r²SCAN+rVV10's.", "the path's start": "In110 3.62 6.17 14.39; In112 7.36 6.33 14.39; In113 5.23 3.20 14.57; In117 1.84 2.75 14.37; O121 5.57 5.32 14.68; O126 3.68 1.76 14.92; O132 1.63 3.60 16.40; H137 1.34 4.49 16.18; Ti139 3.24 3.99 17.52; C140 6.25 5.54 17.91; C141 6.23 4.10 17.43; C142 6.54 3.09 18.51; O143 4.96 3.77 16.83; H144 5.96 6.21 17.11; H145 5.57 5.68 18.75; H146 7.26 5.79 18.24; H147 6.97 3.99 16.63; H148 5.80 3.15 19.32; H149 6.52 2.08 18.10; H150 7.53 3.28 18.93; C151 0.88 6.53 17.64; C152 2.22 6.94 17.05; C153 3.09 7.73 18.02; O154 2.94 5.81 16.52; H155 0.23 6.05 16.90; H156 1.00 5.83 18.48; H157 0.35 7.41 18.01; H158 2.00 7.59 16.20; H159 4.01 8.02 17.51; H160 2.56 8.64 18.33; H161 3.33 7.14 18.90; C162 1.58 4.31 20.85; C163 3.05 4.25 20.47; C164 3.93 5.05 21.41; O165 3.22 4.76 19.15; H166 1.43 3.88 21.84; H167 1.24 5.35 20.87; H168 0.98 3.75 20.14; H169 3.37 3.20 20.46; H170 3.63 6.10 21.41; H171 4.98 4.99 21.11; H172 3.84 4.66 22.43; C173 1.46 0.62 18.87; C174 2.56 1.03 17.89; C175 3.75 0.08 17.91; O176 3.00 2.32 18.19; H177 1.08 -0.38 18.65; H178 0.63 1.33 18.82; H179 1.85 0.62 19.89; H180 2.14 1.04 16.87; H181 3.45 -0.95 17.69; H182 4.48 0.39 17.17; H183 4.21 0.09 18.90", "the saddle": "In110 3.61 6.17 14.39; In112 7.35 6.33 14.39; In113 5.24 3.19 14.55; In117 1.84 2.76 14.36; O121 5.57 5.31 14.70; O126 3.69 1.76 14.94; O132 1.75 3.56 16.40; H137 1.84 4.55 16.24; Ti139 3.31 3.60 17.55; C140 6.12 5.61 17.87; C141 6.28 4.17 17.42; C142 6.77 3.26 18.52; O143 5.04 3.65 16.88; H144 5.71 6.21 17.06; H145 5.46 5.67 18.73; H146 7.10 6.01 18.14; H147 7.00 4.13 16.59; H148 6.04 3.21 19.33; H149 6.94 2.25 18.14; H150 7.71 3.64 18.93; C151 0.88 6.42 17.68; C152 2.20 6.86 17.05; C153 3.11 7.57 18.04; O154 2.87 5.75 16.43; H155 0.22 5.96 16.94; H156 1.05 5.69 18.47; H157 0.36 7.28 18.11; H158 1.95 7.58 16.26; H159 4.01 7.90 17.53; H160 2.60 8.45 18.45; H161 3.38 6.91 18.86; C162 1.57 3.72 20.79; C163 3.04 3.96 20.47; C164 3.69 4.97 21.39; O165 3.15 4.43 19.13; H166 1.47 3.32 21.80; H167 1.02 4.66 20.73; H168 1.14 3.01 20.09; H169 3.57 3.00 20.53; H170 3.17 5.92 21.33; H171 4.73 5.13 21.12; H172 3.65 4.62 22.43; C173 2.46 -0.28 18.72; C174 3.38 0.56 17.85; C175 4.85 0.20 18.01; O176 3.17 1.92 18.15; H177 2.58 -1.35 18.49; H178 1.42 0.00 18.58; H179 2.71 -0.14 19.78; H180 3.12 0.43 16.79; H181 5.01 -0.85 17.76; H182 5.45 0.80 17.32; H183 5.18 0.38 19.04", "the path's end": "In110 3.61 6.17 14.32; In112 7.34 6.33 14.43; In113 5.29 3.20 14.56; In117 1.82 2.80 14.38; O121 5.54 5.32 14.81; O126 3.74 1.72 14.99; O132 2.04 3.14 16.49; H137 2.37 4.69 16.46; Ti139 3.42 2.12 17.06; C140 5.43 4.99 18.21; C141 6.04 3.76 17.56; C142 6.69 2.81 18.54; O143 5.05 3.07 16.77; H144 5.03 5.65 17.45; H145 4.63 4.69 18.89; H146 6.19 5.53 18.78; H147 6.81 4.09 16.84; H148 5.96 2.47 19.28; H149 7.11 1.95 18.02; H150 7.49 3.33 19.07; C151 0.58 5.79 17.63; C152 1.73 6.56 17.01; C153 2.57 7.31 18.02; O154 2.58 5.66 16.26; H155 -0.02 5.28 16.87; H156 0.97 5.03 18.31; H157 -0.06 6.47 18.18; H158 1.34 7.27 16.27; H159 3.40 7.80 17.52; H160 1.96 8.07 18.52; H161 2.96 6.62 18.78; C162 1.31 1.84 19.93; C163 2.80 2.15 20.10; C164 3.03 3.31 21.05; O165 3.37 2.45 18.85; H166 0.86 1.57 20.89; H167 0.80 2.72 19.53; H168 1.18 1.01 19.23; H169 3.30 1.25 20.50; H170 2.54 4.21 20.67; H171 4.10 3.52 21.15; H172 2.63 3.08 22.04; C173 2.93 -1.58 18.75; C174 3.72 -0.84 17.68; C175 5.09 -0.40 18.16; O176 2.96 0.27 17.21; H177 3.47 -2.48 19.07; H178 1.96 -1.88 18.37; H179 2.78 -0.94 19.62; H180 3.87 -1.52 16.83; H181 5.69 -1.27 18.44; H182 5.61 0.13 17.35; H183 5.00 0.26 19.02"}, "notes_on_the_results": {"doubts": ["The path's start lies 0.50 eV above the adsorbed complex. No path up to it was converged, so a higher saddle may lie there. Or a much easier way may start from that complex."]}, "run_times": ["search for the step's paths with the learned potential PET-MAD and D3(BJ) (183 atoms): 13,384 s on 16 vCPUs (AMD EPYC).", "first guesses at the step's saddles with the learned potential PET-MAD and D3(BJ) (183 atoms): 891 s on 16 vCPUs (Intel Xeon).", "searches for saddles and their ends with a learned potential, and not DFT, 3 runs (183 atoms): 36 to 709 s each on one shared H100.", "turning groups about their bonds, with no energies: 5 s on 4 vCPUs (Intel Xeon).", "relaxations with a learned potential, and not DFT, 2 runs (171 to 183 atoms): 56 to 71 s each on one shared H100.", "checks of the proposed structures with the learned potential PET-MAD and D3(BJ), 2 runs (183 atoms): 133 to 990 s each on 8 vCPUs (AMD EPYC).", "r²SCAN+rVV10 relaxation in our DFT code, with the learned potential PET-MAD choosing the steps, 11 runs (138 to 183 atoms): 40 to 333 s each on 16 vCPUs (AMD EPYC, AMD EPYC 9755, Intel Xeon).", "r²SCAN+rVV10 single point in our DFT code, with a search for lower electronic states, 14 runs (138 to 183 atoms): 127 to 493 s each on 16 vCPUs (AMD EPYC, AMD EPYC 9755, Intel Xeon).", "r²SCAN+rVV10 relaxation of a molecule in our DFT code, with the learned potential PET-MAD choosing the steps (45 atoms): 53 s on 16 vCPUs (AMD EPYC).", "r²SCAN+rVV10 single point of a molecule in our DFT code, with a search for lower electronic states (45 atoms): 74 s on 16 vCPUs (AMD EPYC).", "r²SCAN+rVV10 search for saddles and their ends in our DFT code, with the learned potential PET-MAD choosing the steps (183 atoms): 1,519 s on 16 vCPUs (AMD EPYC).", "search for the lowest product with the learned potential PET-MAD and D3(BJ) (183 atoms): 1,247 s on 16 vCPUs (AMD EPYC).", "relaxations with the learned potential PET-MAD and D3(BJ) (171 atoms): 214 s on 16 vCPUs (AMD EPYC).", "r²SCAN+rVV10 relaxation of a molecule in our DFT code, with the learned potential PET-MAD choosing the steps, 2 runs (12 atoms): 32 to 37 s each on 8 vCPUs (AMD EPYC).", "r²SCAN+rVV10 single point of a molecule in our DFT code, with a search for lower electronic states, 2 runs (12 atoms): 34 to 39 s each on 8 vCPUs (AMD EPYC).", "rev-vdW-DF2 single point in our DFT code, with a search for lower electronic states, 2 runs (138 to 171 atoms): 73 to 149 s each on 16 vCPUs (AMD EPYC, Intel Xeon).", "RPBE single point in our DFT code, with a search for lower electronic states, 2 runs (138 to 171 atoms): 81 to 128 s each on 16 vCPUs (Intel Xeon, Intel Xeon 6975P-C).", "HSE06-D3(BJ) single point in our DFT code, with a search for lower electronic states (171 atoms): 21 s on one H100.", "ωB97M-V single point in our DFT code, with a search for lower electronic states (171 atoms): 45 s on one H100.", "rev-vdW-DF2 single point of a molecule in our DFT code, with a search for lower electronic states (45 atoms): 37 s on 16 vCPUs (AMD EPYC).", "RPBE single point of a molecule in our DFT code, with a search for lower electronic states (45 atoms): 30 s on 16 vCPUs (AMD EPYC).", "HSE06-D3(BJ) single point of a molecule in our DFT code, with a search for lower electronic states (45 atoms): 26 s on one H200.", "ωB97M-V single point of a molecule in our DFT code, with a search for lower electronic states (45 atoms): 27 s on one H200.", "rev-vdW-DF2 single point of a molecule in our DFT code, with a search for lower electronic states (12 atoms): 26 s on 8 vCPUs (AMD EPYC).", "RPBE single point of a molecule in our DFT code, with a search for lower electronic states (12 atoms): 15 s on 8 vCPUs (AMD EPYC).", "HSE06-D3(BJ) single point of a molecule in our DFT code, with a search for lower electronic states (12 atoms): 36 s on 8 vCPUs (AMD EPYC).", "ωB97M-V single point of a molecule in our DFT code, with a search for lower electronic states (12 atoms): 84 s on 8 vCPUs (AMD EPYC).", "HSE06-D3(BJ) single point in our DFT code, with a search for lower electronic states (138 atoms): 16 s on one H200.", "ωB97M-V single point in our DFT code, with a search for lower electronic states (138 atoms): 2,051 s on 16 vCPUs (Intel Xeon).", "rev-vdW-DF2 single points on 5 structures in our DFT code, with a search for lower electronic states (183 atoms): 947 s on 16 vCPUs (AMD EPYC 9755).", "RPBE single points on 5 structures in our DFT code, with a search for lower electronic states (183 atoms): 747 s on 16 vCPUs (AMD EPYC 9755).", "HSE06-D3(BJ) single points on 5 structures in our DFT code, with a search for lower electronic states (183 atoms): 4,947 s on 16 vCPUs (AMD EPYC 9755).", "a run of our DFT code that needed more memory (171 atoms): 1,366 s on 16 vCPUs (AMD EPYC 9755).", "ωB97M-V single points on 5 structures in our DFT code, with a search for lower electronic states (183 atoms): 224 s on one H100.", "r²SCAN+rVV10 force constants by finite differences in our DFT code, 7 runs (45 to 183 atoms): 291 to 2,719 s each on 16 vCPUs (AMD EPYC, AMD EPYC 9755, Intel Xeon, Intel Xeon 6975P-C).", "r²SCAN+rVV10 force constants by finite differences in our DFT code (12 atoms): 121 s on 8 vCPUs (AMD EPYC).", "search for paths from the adsorbed complex with the learned potential PET-MAD and D3(BJ) (183 atoms): 8,462 s on 8 vCPUs (AMD EPYC 9755)."]}